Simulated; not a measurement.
{"step": "SiHCH3* → CH3* + SiH*", "face": "tetragonal MoSi₂(112)", "about": "Part of a network of reactions for the thermal atomic layer deposition of MoSi2 on itself. The slab was cut from the crystal at rev-vdW-DF2's lattice (a = 3.215, c = 7.867 Å), and is 8.3 Å thick, with its lowest 57% of atoms held and Si outermost. In rev-vdW-DF2 it had the lowest surface energy of 19 endings of 9 low-index faces that aren't polar, each in its smallest cell, at chemical potentials midway between those of the film's equilibria with its two neighbouring solids. In rev-vdW-DF2's tests of this slab with Cl, CO and an adatom, a finer k-mesh than the energies' moved an energy of adsorption by up to 0.02 eV (1.8%), a wider cell (where the site was the same) by 0.03 eV (2.3%), and more held layers by 0.09 eV (7.4%), where the percentages are of those energies' mean size. Its outer atoms shift off their symmetric places, in patterns that lie within 0.02 eV a cell of one another. The film is taken to be this form of the crystal, though it may grow in another, or be amorphous.", "method": "Plane-wave PAW DFT in our DFT code. rev-vdW-DF2 made the structures and vibrations, from starts that learned potentials proposed, and r²SCAN+rVV10, optB88-vdW and RPBE are single points on those structures. optB88-vdW is close kin to rev-vdW-DF2, so their agreement shows little, and RPBE has no dispersion, so it binds large fragments too weakly. A star marks what is adsorbed. Each fragment is alone in its cell on a clean face, where a film that grows is crowded and rough. Energies are electronic, with no zero-point energy unless they say so. The slab is Mo24Si60, with its lowest 48 atoms held, in a cell of 1.24 nm² by 25 Å, with a dipole correction. Its k-mesh is 2×2 shifted for structures and 3×3 for energies, which are extrapolated from a Gaussian smearing of 0.2 eV. Each energy had a search for lower electronic states. rev-vdW-DF2's also tested for a magnet, and the other methods have spin only where it found one. Wavenumbers are with the slab held still, so by the reduced mass the stretch of a bond to one of its atoms is too low, by up to about half where that atom is much the lighter. Reactants and products are each at their lowest found, and apart, from runs that aren't among those timed here. Atoms count as bonded within 1.22 times the sum of their covalent radii plus 0.1 Å, and hollows of different stacking aren't told apart.", "search": "The learned potential PET-MAD began 18 scans and 40 guesses with the bonds half made, and refined the lowest, which it also tried at 24 other places. Another learned potential climbed from 32 copies of the lowest tops. DFT tried 1 of the lowest paths, and a lower one may exist. Moves between sites and conformers are taken to be faster than the step. One calculator jumped between all these structures, which is the likely cause of any warning on its trajectory's energy.", "known_errors": ["Against 15 barriers of small molecules on Ru, Rh, Ir and NiAl, derived from measurements (three are those of functionals that match molecular beams, one of them RPBE), the mean absolute error was 0.41 eV (46% of the mean size) in rev-vdW-DF2, 0.50 (55%) in r²SCAN+rVV10, 0.35 (39%) in optB88-vdW and 0.16 (18%) in RPBE. On average rev-vdW-DF2 put the 7 from the gas 0.56 eV (77%) too low, the 5 splittings on the surface 0.29 eV (31%) too low and the 3 recombinations 0.28 eV (22%) too high. In rev-vdW-DF2, 29 differences between them of over 0.2 eV (0.87 on average) were 58% off, and 86% had the right sign. So rev-vdW-DF2 missed our pass mark (0.2 eV and 25%, with differences under 50% off and 85% right in sign). RPBE met it. Trends between faces are barely tested. No measured case had a halogen, a precursor or a large ligand, or was on Mo or a silicide.", "A random 162 steps were searched again on PET-MAD alone, about three times as hard and from another seed. In rev-vdW-DF2 its top was over 0.1 eV lower (about 14% of a typical barrier) in 24, and that much higher in 11. Only 10 of the lower ones were converged saddles that lead to the products, and those were at most 0.5 eV lower.", "As a test of the program alone, VASP made r²SCAN+rVV10 single points on the same structures for 1099 steps of smaller fragments without spin. Its barriers differed from our DFT code's by a mean 0.004 eV (0.6% of their mean size), and by at most 0.03."], "outcome": "The top is a saddle that was converged on DFT's forces, with a negative curvature along its mode. DFT relaxations from its two sides gave the structures before and after it. Those could stop at 0.05 eV/Å, so either may be a shelf and no true minimum.", "top_above_the_reactants_eV": {"rev-vdW-DF2": 1.03, "r²SCAN+rVV10": 1.05, "optB88-vdW": 1.16, "RPBE": 1.08, "range": "0.13 eV, 12% of their mean size (0.13 eV without RPBE)"}, "reaction_energy_eV": {"rev-vdW-DF2": -0.26, "r²SCAN+rVV10": -0.34, "optB88-vdW": -0.17, "RPBE": -0.3, "range": "0.17 eV, 64% of their mean size (0.17 eV without RPBE)", "signs": "agree"}, "rates": {"about": "By transition-state theory, at kT/h over the highest in free energy of the top and the two sides, with no tunnelling, diffusion or count of equivalent paths. Where two fragments meet, a constant is per site, and is to be multiplied by both coverages. The adsorbate's atoms vibrate harmonically on a rigid slab, with imaginary modes and those under 50 cm⁻¹ raised to that, which understates the entropy of what is loosely bound.", "°C": [200, 300, 400], "forward": {"rev-vdW-DF2_zero_point_change_to_the_top_eV": -0.05, "rev-vdW-DF2_prefactor_over_the_top_at_300_°C_per_s": "2.2e+12", "log10_rate_constant_per_s": {"rev-vdW-DF2": [1.8, 3.7, 5.0], "r²SCAN+rVV10": [1.6, 3.5, 4.9], "optB88-vdW": [0.4, 2.5, 4.0], "RPBE": [1.3, 3.2, 4.6], "range": [1.4, 1.2, 1.0], "range_without_RPBE": [1.4, 1.2, 1.0]}}, "backward": {"rev-vdW-DF2_zero_point_change_to_the_top_eV": -0.02, "rev-vdW-DF2_prefactor_over_the_top_at_300_°C_per_s": "3.1e+12", "log10_rate_constant_per_s": {"rev-vdW-DF2": [-1.0, 1.3, 3.0], "r²SCAN+rVV10": [-2.1, 0.5, 2.3], "optB88-vdW": [-1.5, 1.0, 2.7], "RPBE": [-2.0, 0.5, 2.3], "range": [1.1, 0.8, 0.7], "range_without_RPBE": [1.1, 0.8, 0.7]}}}, "in_rev-vdW-DF2": {"apart": {"SiHCH3*": "Si to 1 Mo and 1 Si", "CH3*": "C to 1 Si", "SiH*": "Si to 1 Mo and 4 Si"}, "along_the_path": {"before": {"eV_against_the_top_on_the_structures_mesh": -0.92, "parting_C1–Si5_Å": 1.88, "bonded": "Si to 2 Si"}, "top": {"eV_against_the_top_on_the_structures_mesh": 0.0, "parting_C1–Si5_Å": 2.12, "bonded": "C to 1 Si; Si to 1 Mo and 4 Si"}, "after": {"eV_against_the_top_on_the_structures_mesh": -1.25, "parting_C1–Si5_Å": 3.58, "bonded": "C to 1 Si; Si to 2 Mo and 4 Si"}}, "at_the_top": {"bonds_to_the_slab_Å": {"C1–Si(s)": [2.29], "Si5–Si(s)": [2.4, 2.5, 2.58, 2.87], "Si5–Mo(s)": [2.65]}, "own_bonds_Å": {"C1–H2": 1.11, "C1–H3": 1.1, "C1–H4": 1.1, "C1–Si5": 2.12, "Si5–H6": 1.5}, "bader_charge_e": -0.19, "bader_charges_e": {"C1": -0.67, "H2": 0.03, "H3": 0.04, "H4": 0.05, "Si5": 0.98, "H6": -0.62}, "work_function_eV": {"clean": 4.58, "with_it": 4.19}, "d_band_centre_of_the_bonded_atoms_when_clean_eV": -0.28, "largest_move_of_a_slab_atom_Å": 0.48, "wavenumbers_cm-1": "182i 118 158 184 228 301 368 515 598 699 759 1191 1366 1369 2091 2887 2957 3031", "structure_Å": "C1 0.00 0.00 2.08; H2 0.44 -1.02 2.11; H3 0.66 0.61 2.72; H4 -1.01 -0.11 2.52; Si5 -0.35 1.54 0.66; H6 -0.52 2.56 1.74; Si(s) 0.55 -0.57 -0.06; Si(s) -0.77 2.26 -1.78; Mo(s) 1.63 1.46 -1.11; Si(s) 0.90 3.85 -0.49; Si(s) -2.37 0.57 -0.44"}}, "doubts": ["Some of these results are doubtful; see the notes after them."], "notes_on_the_results": {"doubts": ["SiH* moves distant atoms of the slab by up to 0.42 Å, so its energy may include a change of the face itself."]}, "run_times": ["a search for a fragment's poses with the learned potential PET-MAD (90 atoms): 225 s on 16 vCPUs (AMD EPYC).", "a search for a step's saddles with the learned potential PET-MAD (90 atoms): 1,602 s on 16 vCPUs (AMD EPYC).", "rev-vdW-DF2 search for a saddle and its ends in our DFT code, with the learned potential PET-MAD choosing the steps (90 atoms): 678 s on 16 vCPUs (AMD EPYC).", "rev-vdW-DF2 relaxation of a slab in our DFT code (84 atoms): 23 s on 16 vCPUs (AMD EPYC).", "rev-vdW-DF2 single point on a slab in our DFT code, with a search for lower electronic states, 3 runs (84 to 90 atoms): 16 to 316 s each on 16 vCPUs (AMD EPYC).", "r²SCAN+rVV10 single point on a slab in our DFT code, with a search for lower electronic states, 2 runs (84 to 90 atoms): 92 to 165 s each on 16 vCPUs (AMD EPYC).", "optB88-vdW single point on a slab in our DFT code, with a search for lower electronic states, 2 runs (84 to 90 atoms): 29 to 55 s each on 16 vCPUs (AMD EPYC).", "RPBE single point on a slab in our DFT code, with a search for lower electronic states, 2 runs (84 to 90 atoms): 41 to 54 s each on 16 vCPUs (AMD EPYC).", "searches for saddles and their ends with a learned potential, and not DFT (90 atoms): 31 s on one shared H100.", "rev-vdW-DF2 force constants of an adsorbate by finite differences in our DFT code (90 atoms): 432 s on 16 vCPUs (AMD EPYC)."]}